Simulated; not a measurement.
{"formula": "AgNi2GaF8", "space_group": "Cmmm", "property": "infrared spectrum", "method": {"name": "r²SCAN+U (U = 2.4 eV on Ni), from the harmonic vibrations at Γ and the Born charges, with those charges from Berry phases, and with the electronic permittivity in HSE06", "program": "dft", "known_error": "In our tests of r²SCAN on 200 measured infrared and Raman lines of 41 crystals, half of the frequencies were within 1.6% and nine in ten within 7%, soft ones worst, but no intensity was compared with a measurement; none of those tests was on a magnet."}, "notes": ["In our tests HSE06's electronic permittivity was 5% below the measured one in MnO, and 7 to 25% below PBEsol+U's in four oxides.", "By symmetry, the optical modes are 5Ag + 3B1g + 3B2g + 4B3g, seen in Raman spectra alone; 6B1u + 5B2u + 6B3u, seen in infrared spectra alone; and Au, seen in neither.", "Only a few kinds of bond are examined in naming a mode's motion, so it may also stretch others.", "The lines are at their harmonic, transverse frequencies. Stability away from Γ wasn't calculated. Intensities are areas, averaged over directions and for a mole of the formula as it's written. A relative one has the largest as 100, and is null where symmetry forbids the line. Brackets give the direction of the field that is absorbed. Only the main shares of the kinetic energy are given.", "The remaining notes are on the crystal's structure and ground state.", "In our tests on five chlorides and bromides, the gap in r²SCAN with a U was up to 1.5 eV too narrow. We have tested no fluoride, whose gap may be several eV too narrow.", "r²SCAN+U can choose the wrong magnetic order, or give one to a crystal that really has none."], "caution": "Some of these results are doubtful; see the notes after them.", "structure": {"cell": {"a": 6.656, "b": 6.807, "c": 6.489}, "sites": [["Ag", "2a", 0, 0, 0], ["Ni", "4l", 0, 0.5, 0.2528], ["Ga", "2d", 0, 0, 0.5], ["F", "4i", 0, 0.3286, 0], ["F", "4j", 0, 0.2915, 0.5], ["F", "8o", 0.2032, 0, 0.2999]], "relaxed_in": "r²SCAN+U (U = 2.4 eV on Ni)", "starting_structure": "a calculated one from the Alexandria database"}, "values": {"infrared_active_lines": 17, "strongest_line_cm-1": 515, "its_intensity_km_per_mol": 484, "total_intensity_km_per_mol": 2740, "highest_polar_longitudinal_frequency_cm-1": 598, "lines": [{"frequency_cm-1": 30, "symmetry": "B1g", "relative_intensity": null, "raman_active": true, "kinetic_energy": "F 100%"}, {"frequency_cm-1": 39, "symmetry": "B3u (∥ a)", "relative_intensity": 1, "raman_active": false, "kinetic_energy": "Ag 69%, F 18%"}, {"frequency_cm-1": 77, "symmetry": "B2u (∥ b)", "relative_intensity": 13, "raman_active": false, "kinetic_energy": "F 47%, Ag 45%"}, {"frequency_cm-1": 103, "symmetry": "B1u (∥ c)", "relative_intensity": 0, "raman_active": false, "kinetic_energy": "Ag 40%, Ni 39%, F 18%"}, {"frequency_cm-1": 122, "symmetry": "B3g", "relative_intensity": null, "raman_active": true, "kinetic_energy": "Ni 67%, F 33%"}, {"frequency_cm-1": 127, "symmetry": "B1g", "relative_intensity": null, "raman_active": true, "kinetic_energy": "F 100%"}, {"frequency_cm-1": 155, "symmetry": "Au", "relative_intensity": null, "raman_active": false, "kinetic_energy": "F 100%"}, {"frequency_cm-1": 157, "symmetry": "B3u (∥ a)", "relative_intensity": 3, "raman_active": false, "kinetic_energy": "F 86%"}, {"frequency_cm-1": 159, "symmetry": "B3g", "relative_intensity": null, "raman_active": true, "kinetic_energy": "F 84%, Ni 16%"}, {"frequency_cm-1": 183, "symmetry": "B2u (∥ b)", "relative_intensity": 58, "raman_active": false, "kinetic_energy": "F 35%, Ga 26%, Ni 24%"}, {"frequency_cm-1": 187, "symmetry": "B2g", "relative_intensity": null, "raman_active": true, "kinetic_energy": "Ni 67%, F 33%"}, {"frequency_cm-1": 208, "symmetry": "B1u (∥ c)", "relative_intensity": 16, "raman_active": false, "kinetic_energy": "Ga 36%, Ag 30%, F 23%"}, {"frequency_cm-1": 237, "symmetry": "B2u (∥ b)", "relative_intensity": 8, "raman_active": false, "kinetic_energy": "Ga 46%, Ni 39%"}, {"frequency_cm-1": 245, "symmetry": "B3u (∥ a)", "relative_intensity": 38, "raman_active": false, "kinetic_energy": "F 81%"}, {"frequency_cm-1": 259, "symmetry": "B3g", "relative_intensity": null, "raman_active": true, "kinetic_energy": "F 95%", "motion": "stretches Ni–F"}, {"frequency_cm-1": 264, "symmetry": "Ag", "relative_intensity": null, "raman_active": true, "kinetic_energy": "Ni 94%", "motion": "stretches Ni–F"}, {"frequency_cm-1": 285, "symmetry": "B2g", "relative_intensity": null, "raman_active": true, "kinetic_energy": "F 76%, Ni 24%"}, {"frequency_cm-1": 289, "symmetry": "B3g", "relative_intensity": null, "raman_active": true, "kinetic_energy": "F 88%", "motion": "stretches Ni–F"}, {"frequency_cm-1": 289, "symmetry": "B1g", "relative_intensity": null, "raman_active": true, "kinetic_energy": "F 100%"}, {"frequency_cm-1": 291, "symmetry": "B3u (∥ a)", "relative_intensity": 6, "raman_active": false, "kinetic_energy": "Ni 53%, Ga 31%"}, {"frequency_cm-1": 303, "symmetry": "B1u (∥ c)", "relative_intensity": 83, "raman_active": false, "kinetic_energy": "F 73%", "motion": "stretches Ni–F"}, {"frequency_cm-1": 320, "symmetry": "Ag", "relative_intensity": null, "raman_active": true, "kinetic_energy": "F 99%", "motion": "stretches Ga–F and Ni–F"}, {"frequency_cm-1": 341, "symmetry": "B1u (∥ c)", "relative_intensity": 56, "raman_active": false, "kinetic_energy": "F 81%"}, {"frequency_cm-1": 357, "symmetry": "B2u (∥ b)", "relative_intensity": 22, "raman_active": false, "kinetic_energy": "F 95%", "motion": "stretches Ga–F and Ni–F"}, {"frequency_cm-1": 361, "symmetry": "B3u (∥ a)", "relative_intensity": 43, "raman_active": false, "kinetic_energy": "F 88%"}, {"frequency_cm-1": 368, "symmetry": "B1u (∥ c)", "relative_intensity": 20, "raman_active": false, "kinetic_energy": "F 89%", "motion": "stretches Ni–F"}, {"frequency_cm-1": 392, "symmetry": "Ag", "relative_intensity": null, "raman_active": true, "kinetic_energy": "F 98%"}, {"frequency_cm-1": 399, "symmetry": "B2u (∥ b)", "relative_intensity": 69, "raman_active": false, "kinetic_energy": "F 84%", "motion": "stretches Ni–F"}, {"frequency_cm-1": 420, "symmetry": "B2g", "relative_intensity": null, "raman_active": true, "kinetic_energy": "F 92%", "motion": "stretches Ni–F and Ga–F"}, {"frequency_cm-1": 514, "symmetry": "Ag", "relative_intensity": null, "raman_active": true, "kinetic_energy": "F 97%", "motion": "stretches Ni–F"}, {"frequency_cm-1": 515, "symmetry": "B3u (∥ a)", "relative_intensity": 100, "raman_active": false, "kinetic_energy": "F 79%, Ga 20%", "motion": "stretches Ga–F"}, {"frequency_cm-1": 535, "symmetry": "B1u (∥ c)", "relative_intensity": 30, "raman_active": false, "kinetic_energy": "F 82%, Ga 18%", "motion": "stretches Ga–F"}, {"frequency_cm-1": 563, "symmetry": "Ag", "relative_intensity": null, "raman_active": true, "kinetic_energy": "F 100%", "motion": "stretches Ga–F and Ni–F"}]}, "ground_state": {"method": "r²SCAN+U", "program": "dft", "energy_above_hull_meV_per_atom": 85, "magnetic_order": "antiferromagnetic"}, "notes_on_the_results": {"notes": ["The second strongest line, at 303 cm⁻¹, is 83% as strong as the strongest, so a small error could make them change places.", "The Born charges, as means over directions and each element's atoms, are 1.32 for Ag, 2.23 for Ni, 3.24 for Ga and −1.13 for F. A line's dipole needn't follow from the mean Born charges, since their principal values run from −1.66 to −0.64 for F.", "The lowest vibration at Γ, at 30 cm⁻¹, is too near zero to tell whether the crystal would distort."]}, "run_times": {"this_property": ["r²SCAN+U finite-difference Γ-point phonons with their ground state (12 atoms, 96 k-points, spin-polarised): 5.3 min on 16 vCPUs (Intel Xeon).", "r²SCAN+U single point with Berry-phase polarisation, 3 runs (12 atoms, 180 k-points, spin-polarised): 34 to 60 s each on 4 vCPUs (Intel Xeon), summing to 2.3 min.", "r²SCAN+U single point with Berry-phase polarisation, 15 runs (12 atoms, 180 k-points, spin-polarised): 10 to 50 s each on 16 vCPUs, summing to 6.1 min.", "HSE06 single point (12 atoms, 32 k-points, spin-polarised): 19 s on 16 vCPUs (AMD EPYC).", "HSE06 DFPT permittivity and Born charges with their ground state (12 atoms, 32 k-points, further k-points of its own for the field's response, spin-polarised): 5.2 min on 16 vCPUs (Intel Xeon).", "Together these used 4.7 vCPU-hours."]}}